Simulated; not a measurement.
{"formula": "PdCr2S4", "space_group": "Fd-3m", "property": "magnetic moments under pressure", "method": {"name": "r²SCAN, from cells of slightly less and more volume with the shape and atoms relaxed, at 0 K", "program": "dft", "known_error": "In our tests of r²SCAN on three strongly magnetic metals, the net moment's fall with pressure was within 12% of the measured one in two of them, but three times too small in YFe₂, and in 29 crystals whose d ln m/d ln V was 1 or more, another meta-GGA found no magnetic order in half, and typically differed by a factor of two in the rest."}, "notes": ["The remaining notes are on the crystal's structure and ground state.", "Without a U, r²SCAN can turn an insulating sulfide or selenide with moments into a metal, as r²SCAN did GaV₄S₈ in our tests, though most such metals had no gap in HSE06 either.", "r²SCAN can give a metal moments that are too large, or that the real one lacks, and can choose the wrong order."], "structure": {"origin_choice": 2, "cell": {"a": 9.968}, "sites": [["Pd", "8a", 0.125, 0.125, 0.125], ["Cr", "16d", 0.5, 0.5, 0.5], ["S", "32e", 0.261, 0.261, 0.261]], "relaxed_in": "r²SCAN", "starting_structure": "a calculated one from the Alexandria database"}, "values": {"log_moment_slope_with_log_volume": 0.86, "hydrostatic_bulk_modulus_GPa": 97.7}, "ground_state": {"method": "r²SCAN", "program": "dft", "energy_above_hull_meV_per_atom": 83, "magnetic_order": "ferrimagnetic"}, "notes_on_the_results": {"notes": ["With 2% less and more volume (steps of 0.02 in ln V), and the shape and atoms relaxed, in the same magnetic order, the pressure changes by +2.05 and −1.86 GPa, which is a bulk modulus of 97.7 GPa.", "The integral of the spin density's size, which is 1.04 μB per atom, changes by −1.72% when squeezed and by +1.73% when stretched, so d ln m/d ln V is 0.86. The net moment changes by +0.008 and −0.012 μB per formula unit."]}, "run_times": {"this_property": ["r²SCAN relaxation in a fixed cell, 3 runs (14 atoms, 7×7×7 k-mesh, spin-polarised): from 10 s (2 steps) to 19 s (3 steps) on 16 vCPUs, summing to 44 s."]}}